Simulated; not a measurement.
{"title": "HF splitting its H–F bond over SnF and O, with H₂O as the proton's relay, on fluorinated rutile SnO₂(110), with 4.7 terminal F and 4.7 bridging F per nm²", "sort": "a cation's further halogenation", "process": "chemical etching, by neutral molecules or atoms in a vacuum, with no ions, light or solvent", "equation": "*SnF + *O + HF(g) + H₂O(g) → *SnF–F + *O–H + H₂O(g), where F157 lies 3.4 Å from Sn139, in the path's own product, and is held by Sn135 and Sn133", "notation": "A star marks an atom that is bound to the rest of the solid, a dot a dangling bond, and (g) one molecule or atom in the gas. A cation is written with every halogen that touches it, shared ones included, and without its other anions, so that isn't its valence.", "surface": "fluorinated rutile SnO₂(110), with 4.7 terminal F and 4.7 bridging F per nm².", "molecules": ["HF, hydrogen fluoride", "H₂O, water"], "series": [{"series": "A molecule parts over two of the surface's atoms (the etchant: HF; the surface: fluorinated rutile SnO₂(110), with 4.7 terminal F and 4.7 bridging F per nm²; the site: 1; the cation's halogens: F; the atoms to which its halves are drawn: Sn and O)", "what_changes": "the proton's relay", "here": "H₂O"}, {"series": "A molecule parts over two of the surface's atoms (the etchant: HF; the proton's relay: H₂O; the cation's halogens: F; the atoms to which its halves are drawn: a cation and O)", "what_changes": "the surface and its site", "here": "fluorinated rutile SnO₂(110), with 4.7 terminal F and 4.7 bridging F per nm²; site 1, Sn and O"}], "method": {"slab": "The slab was cut from the bulk crystal, with 4 trilayers, of which the lowest 2 are held. Some of the top layer's O were each exchanged for two F, at places that were sought with the learned potential PET-MAD and ranked in r²SCAN+rVV10. Its back has the same ending, which is held too. For this record DFT relaxed all but the 78 held atoms of the slab's 156 (Sn₄₈O₈₄F₂₄), in a periodic cell of 11.71 by 11.71 Å at 70° (1.29 nm²) that is 30 Å high.", "dft": "Plane-wave PAW DFT in our DFT code, with a cutoff of 570 eV (around which the plane waves fade out), the Γ point alone, Gaussian smearing of 0.01 eV and a dipole correction. Each gas is one molecule in a box, at the same cutoff. Structures were converged on r²SCAN+rVV10's own forces, to 0.03 eV/Å unless a doubt says otherwise, by our optimiser, in which a learned potential only chooses the next point. Each energy is then a single point with a search for lower electronic states, magnetic ones included. The values in HSE06-D3(BJ), rev-vdW-DF2, RPBE and ωB97M-V are such single points on r²SCAN+rVV10's structures, and not those methods' own minima or saddles. RPBE has no dispersion term, so can put a state that dispersion binds, as it does a large adsorbed molecule, far too high. VASP 6.6.1 repeated r²SCAN+rVV10's single points, with its own PAW datasets and a cutoff of 600 eV.", "search": "Paths were searched with the potential PET-MAD (PET-MAD-S 1.6, learned from r²SCAN without spin), with D3(BJ) added. From 5 choices of reacting atoms it relaxed 205 poses with the bonds half made, tried to climb from 24 of them to saddles, and drove the bonds from 16 other starts, and found 22 paths, repeats included. 8 of the lowest paths were then tried in DFT. The record gives one that runs downhill from the gas if there is one, and otherwise the lowest, preferring those without side reactions. Each saddle has a negative curvature in DFT, and was followed down on both sides. A lower path, or another reaction altogether, may exist. Any barrier between the gas and the path's start wasn't searched for in DFT. Beside those counts, a second search from 26 new starts, with another learned potential, offered DFT two further paths. The lowest product was also sought by a second search, from new starts.", "zero_point_terms": "They are harmonic, from the vibrations of 14 atoms at and around the reacting bonds, with all the others held.", "warnings": "The optimiser's points go through the program's interface for dynamics, which can warn of a trajectory's energy whenever the search jumps to an unrelated structure. A real change of electronic state at a given structure shows against its single point, and is then listed as a doubt."}, "known_errors": ["This sort of step hasn't been checked against measurements. Where 17 saddles from the same search were set against experiments, mostly for small molecules on silicon and metals, r²SCAN+rVV10's energy from the gas was off by 0.38 eV on average (70% of their mean size), and too low in 16.", "In a random 44 steps with a whole barrier, a harder search from another seed moved that by a mean 0.04 eV (3%), and lowered no highest saddle by over 0.05 eV, but in two it found only a barrier 0.3 or 0.5 eV (5 or 48%) higher. Of eight with a partial or stray path, it lowered one by 1.05 eV (75% of those barriers' mean). Of 11 with no barrier, it gave a saddle in one. ", "Energies are electronic ones, extrapolated to no smearing, with no zero-point, thermal or entropy terms and no spin–orbit coupling. They hold for this slab and coverage, and the slab's size wasn't varied for this case."], "doubts": ["Binding on this face changes with the number of layers. On the bare slab, split water is bound about 0.1 eV (6%) more weakly than with five or six.", "Some of these results are doubtful; see the notes after them."], "reacting_bonds": {"mechanism_searched": "The molecule's F goes to Sn. Its H goes to O. The proton goes by way of H₂O, which takes it and gives up one of its own.", "site_and_mechanism": "over two bonded atoms", "bonds_to_form": ["Sn139–F157", "O159–H158", "O123–H160"], "bonds_to_break": ["F157–H158", "O159–H160"], "bonds_free_to_break_or_stay": ["Sn139–O123"]}, "outcome": "One saddle was found on the path. After that the atoms had to be dragged into the product's bonding, and fell out of it when they were let go, so the path's end is no minimum. The path's end lies 1.53 eV above the saddle, so the whole step needs more than its barrier. The step's largest rise is from intermediate 1 to the products apart.", "values": [{"quantity": "barrier, for a later part of the step", "definition": "The energy of the saddle less that of the path's start.", "eV": {"r²SCAN+rVV10": 0.17, "HSE06-D3(BJ)": 0.21, "rev-vdW-DF2": 0.17, "RPBE": 0.28, "ωB97M-V": 0.15, "r²SCAN+rVV10 in VASP": 0.16}, "agreement": "The slab's 4 methods with dispersion span 0.06 eV, or 35% of r²SCAN+rVV10's value.", "zero_point_term_to_add_eV": {"r²SCAN+rVV10": 0.02}}, {"quantity": "saddle's energy from the gas, for a later part of the step", "definition": "The energy of the saddle less that of the reactants apart. It's negative where the saddle lies below the gas's level.", "eV": {"r²SCAN+rVV10": -1.15, "HSE06-D3(BJ)": -0.86, "rev-vdW-DF2": -0.88, "RPBE": 0.05, "ωB97M-V": -0.96, "r²SCAN+rVV10 in VASP": -1.16}, "agreement": "The slab's 4 methods with dispersion agree on the sign, and span 0.29 eV, or 25% of r²SCAN+rVV10's value. RPBE, without dispersion, has the opposite sign to r²SCAN+rVV10.", "zero_point_term_to_add_eV": {"r²SCAN+rVV10": 0.22}}, {"quantity": "largest rise", "definition": "Each method's own largest rise from one state to a later one, between the reactants and the products, among the states that it calculated. In r²SCAN+rVV10 it's from intermediate 1 to the products apart.", "eV": null, "withheld_because": ["The surface after the step isn't the equation's product, since Sn139–F157 parted again as it relaxed."]}, {"quantity": "reaction energy", "definition": "The energy of the products apart less that of the reactants apart. It's negative where the step releases energy. The surface after was relaxed from this path's end, and may not be in its lowest form.", "eV": null, "withheld_because": ["The surface after the step isn't the equation's product, since Sn139–F157 parted again as it relaxed."]}, {"quantity": "reaction energy to the lowest product found", "definition": "The same equation's energy, to the lowest product of a separate search over sites and conformers, which a learned potential proposed and DFT relaxed. No path to that product was calculated. This case's series take this value. Its route or site: over two bonded atoms. In it O123 is bonded to H160, Sn133, Sn140 and Sn139; Sn139 is bonded to F157, O131, O127, O121, O109, F151 and O123; F157 is bonded to Sn139; H160 is bonded to O123. The lowest product also has Sn136–F151 formed, which its energy includes.", "eV": {"r²SCAN+rVV10": 0.98, "HSE06-D3(BJ)": 1.28, "rev-vdW-DF2": 1.18, "RPBE": 1.91, "ωB97M-V": 1.13, "r²SCAN+rVV10 in VASP": 0.99}, "agreement": "The slab's 4 methods with dispersion agree on the sign, and span 0.30 eV, or 31% of r²SCAN+rVV10's value. RPBE, without dispersion, has the same sign as r²SCAN+rVV10."}], "notes": ["Where two minima follow each other on the path, the saddle between them wasn't located. They can differ in conformation or in bonding.", "No rate is given, since the barrier or the vibrations that were calculated don't support one."], "states": {"about": "All of these are r²SCAN+rVV10's, unless a key names another method. An atom's number is its place in the cell, and a bonded neighbour is any atom within about 1.3 times the sum of the covalent radii, which at a saddle can be a mere contact. Energies count from the surface before the step, with any arriving gas far away. An imaginary wavenumber is from DFT's curvature along a direction that the optimiser's model gave, so its size is a lower limit. Stiff vibrations are the harmonic ones above 1300 cm⁻¹, of the atoms around the reacting bonds alone. A slab's gap and edges are those of the whole thin slab at its k-points, surface states and underside included, so they aren't the material's own. Where a molecule has no bound empty level, its LUMO is a state of its box. The dipole is the whole cell's, and is positive where its positive end is on top.", "in_order": [{"state": "the surface before the step", "is": "a minimum", "lengths_Å": {"Sn139–O123": 2.09}, "bonded_neighbours_Å": {"O123": "Sn133 2.02, Sn140 2.09, Sn139 2.09", "Sn139": "F151 1.90, O109 2.09, O123 2.09, O131 2.09, O121 2.09, O127 2.09"}, "bader_charges_e": {"O123": -1.3, "Sn139": 2.66}, "gap_eV": {"r²SCAN+rVV10": 2.17, "HSE06-D3(BJ)": 3.29}, "band_edges_from_the_vacuum_eV": {"r²SCAN+rVV10": {"highest_filled": -9.93, "lowest_empty": -7.76}, "HSE06-D3(BJ)": {"highest_filled": -10.93, "lowest_empty": -7.64}}, "dipole_e_Å": -0.01}, {"state": "the first arriving gas", "is": "a molecule of HF", "lengths_Å": {"F157–H158": 0.92}, "stiff_vibrations_per_cm": [4095], "bonded_neighbours_Å": {"F157": "H158 0.92", "H158": "F157 0.92"}, "bader_charges_e": {"F157": -0.72, "H158": 0.72}, "homo_lumo_gap_eV": {"r²SCAN+rVV10": 9.73, "HSE06-D3(BJ)": 10.74}}, {"state": "the second arriving gas", "is": "a molecule of H₂O", "lengths_Å": {"O159–H160": 0.96}, "stiff_vibrations_per_cm": [1643, 3811, 3912], "bonded_neighbours_Å": {"O159": "H160 0.96, H161 0.96", "H160": "O159 0.96"}, "bader_charges_e": {"O159": -1.14, "H160": 0.57}, "homo_lumo_gap_eV": {"r²SCAN+rVV10": 7.22, "HSE06-D3(BJ)": 7.97}}, {"state": "the path's start", "is": "a minimum", "energy_eV": -1.31, "lengths_Å": {"Sn139–F157": 4.0, "O159–H158": 1.09, "O123–H160": 3.84, "F157–H158": 1.28, "O159–H160": 0.97, "Sn139–O123": 2.08}, "stiff_vibrations_per_cm": [1580, 1692, 1929, 2948, 3791], "bonded_neighbours_Å": {"O123": "Sn133 2.05, Sn139 2.08, Sn140 2.08", "Sn139": "F151 1.96, O109 2.05, O121 2.06, O127 2.07, O131 2.08, O123 2.08", "F157": "Sn135 2.07", "H158": "O159 1.09", "O159": "H160 0.97, H161 1.01, H158 1.09", "H160": "O159 0.97"}, "bader_charges_e": {"O123": -1.31, "Sn139": 2.66, "F157": -0.72, "H158": 0.7, "O159": -1.2, "H160": 0.64, "sum over the atoms from the gas": 0.12}, "gap_eV": {"r²SCAN+rVV10": 2.18, "HSE06-D3(BJ)": 3.3}, "dipole_e_Å": 0.61, "other_bonds_since_the_reactants": "Sn135–F157 formed"}, {"state": "the saddle", "is": "a saddle", "energy_eV": -1.15, "lengths_Å": {"Sn139–F157": 3.66, "O159–H158": 0.99, "O123–H160": 2.91, "F157–H158": 1.93, "O159–H160": 0.98, "Sn139–O123": 2.09}, "angles_deg": {"H158–F157–Sn139": 78, "O123–Sn139–F157": 79, "F157–H158–O159": 133, "H160–O159–H158": 111, "O159–H160–O123": 104, "Sn139–O123–H160": 97}, "imaginary_wavenumber_per_cm": 131, "stiff_vibrations_per_cm": [1590, 1689, 2381, 3415, 3564], "bonded_neighbours_Å": {"O123": "Sn133 2.07, Sn139 2.09, Sn140 2.09", "Sn139": "F151 1.99, O109 2.04, O121 2.04, O131 2.07, O127 2.07, O123 2.09", "F157": "Sn135 1.97", "H158": "O159 0.99", "O159": "H160 0.98, H158 0.99, H161 1.05", "H160": "O159 0.98"}, "bader_charges_e": {"O123": -1.31, "Sn139": 2.66, "F157": -0.71, "H158": 0.69, "O159": -1.2, "H160": 0.67}, "gap_eV": {"r²SCAN+rVV10": 2.17, "HSE06-D3(BJ)": 3.3}, "dipole_e_Å": 0.49, "other_bonds_since_the_reactants": "Sn135–F157 formed"}, {"state": "intermediate 1", "is": "a minimum", "energy_eV": -1.56, "lengths_Å": {"Sn139–F157": 3.38, "O159–H158": 1.04, "O123–H160": 2.96, "F157–H158": 2.7, "O159–H160": 1.0, "Sn139–O123": 2.09}, "stiff_vibrations_per_cm": [1324, 1683, 1727, 2449, 3106, 3220], "bonded_neighbours_Å": {"O123": "Sn133 2.05, Sn139 2.09, Sn140 2.09", "Sn139": "F151 1.96, O109 2.07, O121 2.07, O131 2.08, O123 2.09, O127 2.10", "F157": "Sn135 1.96, Sn133 2.21", "H158": "O159 1.04", "O159": "H160 1.00, H161 1.00, H158 1.04", "H160": "O159 1.00"}, "bader_charges_e": {"O123": -1.29, "Sn139": 2.66, "F157": -0.74, "H158": 0.69, "O159": -1.23, "H160": 0.68}, "gap_eV": {"r²SCAN+rVV10": 2.18, "HSE06-D3(BJ)": 3.3}, "dipole_e_Å": 0.42, "other_bonds_since_the_reactants": "Sn133–F157 and Sn135–F157 formed, and Sn135–F145 parted"}, {"state": "the path's end", "is": "no minimum, but the point to which the atoms were dragged", "energy_eV": 0.38, "lengths_Å": {"Sn139–F157": 2.52, "O159–H158": 0.97, "O123–H160": 1.02, "F157–H158": 2.6, "O159–H160": 1.77, "Sn139–O123": 2.25}, "other_bonds_since_the_reactants": "Sn133–F157 and Sn135–F157 formed, and Sn135–F145 parted"}, {"state": "the surface after the step", "is": "a minimum", "lengths_Å": {"Sn139–F157": 3.38, "O123–H160": 0.99, "Sn139–O123": 2.24}, "stiff_vibrations_per_cm": [3373], "bonded_neighbours_Å": {"O123": "H160 0.99, Sn133 2.16, Sn140 2.24, Sn139 2.24", "Sn139": "F151 1.91, O131 2.04, O109 2.05, O121 2.06, O127 2.09, O123 2.24", "F157": "Sn135 1.96, Sn133 2.22", "H160": "O123 0.99"}, "bader_charges_e": {"O123": -1.27, "Sn139": 2.64, "F157": -0.73, "H160": 0.66}, "gap_eV": {"r²SCAN+rVV10": 2.18, "HSE06-D3(BJ)": 3.31}, "band_edges_from_the_vacuum_eV": {"r²SCAN+rVV10": {"highest_filled": -10.06, "lowest_empty": -7.88}, "HSE06-D3(BJ)": {"highest_filled": -11.08, "lowest_empty": -7.77}}, "dipole_e_Å": -0.1, "other_bonds_since_the_reactants": "Sn133–F157 and Sn135–F157 formed, and Sn135–F145 parted"}, {"state": "the leaving gas", "is": "a molecule of H₂O", "lengths_Å": {"O159–H158": 0.96}, "stiff_vibrations_per_cm": [1641, 3810, 3913], "bonded_neighbours_Å": {"H158": "O159 0.96", "O159": "H158 0.96, H161 0.96"}, "bader_charges_e": {"H158": 0.57, "O159": -1.14}, "homo_lumo_gap_eV": {"r²SCAN+rVV10": 7.22, "HSE06-D3(BJ)": 7.97}}]}, "structures": {"about": "Positions in Å of the reacting groups and the atoms that hold them, with the vacuum along +z. The minima and saddles are r²SCAN+rVV10's. The slab is periodic in its plane, so two bonded atoms may be printed a cell apart.", "the path's start": "O109 11.17 11.93 16.03; O121 13.22 11.75 18.07; O123 10.65 9.92 18.02; O127 9.11 12.10 18.04; O131 11.71 13.94 18.04; Sn133 11.79 8.22 17.80; Sn135 14.41 10.11 18.30; Sn139 11.17 11.93 18.08; Sn140 8.58 10.07 18.13; F151 11.06 12.00 20.04; F157 14.15 10.49 20.32; H158 13.11 10.41 21.06; O159 12.19 10.49 21.64; H160 11.75 9.63 21.69; H161 11.62 11.12 21.09", "the saddle": "O109 11.15 11.95 16.01; O121 13.22 11.78 17.93; O123 10.70 9.92 18.04; O127 9.12 12.08 18.08; O131 11.70 13.95 18.03; Sn133 11.80 8.19 17.80; Sn135 14.39 10.12 18.30; Sn139 11.18 11.95 18.06; Sn140 8.61 10.05 18.14; F151 11.14 12.08 20.04; F157 13.85 10.56 20.14; H158 12.28 9.70 20.88; O159 11.43 10.04 21.25; H160 10.67 9.52 20.93; H161 11.32 10.99 20.82", "the surface after the step": "O109 11.17 11.88 16.07; O121 13.24 11.85 17.94; O123 10.65 9.88 18.44; O127 9.11 12.08 18.02; O131 11.71 14.00 18.04; Sn133 11.89 8.12 18.29; Sn135 14.38 10.15 17.87; Sn139 11.20 12.03 18.11; Sn140 8.44 10.11 18.11; F151 11.14 11.89 20.02; F157 13.19 9.58 19.33; H160 10.56 10.01 19.42"}, "notes_on_the_results": {"doubts": ["At the path's start F157–H158 parted already. No saddle was located for that, and one may lie higher.", "One of the potential's lowest adsorbed complexes reacted as DFT relaxed it, by this step or another, so there may be a way with no barrier."]}, "run_times": ["search for the step's paths with the learned potential PET-MAD and D3(BJ) (161 atoms): 9,539 s on 16 vCPUs (Intel Xeon).", "starts for a second search with the learned potential PET-MAD and D3(BJ) (161 atoms): 274 s on 8 vCPUs (AMD EPYC).", "searches for saddles and their ends with a learned potential, and not DFT (161 atoms): 230 s on one shared H100.", "single points on a second search's paths with the learned potential PET-MAD and D3(BJ) (161 atoms): 257 s on 4 vCPUs (AMD EPYC).", "r²SCAN+rVV10 relaxation in our DFT code, with the learned potential PET-MAD choosing the steps, 9 runs (156 to 161 atoms): 87 to 450 s each on 16 vCPUs (AMD EPYC, AMD EPYC 9755, Intel Xeon, Intel Xeon 6975P-C).", "r²SCAN+rVV10 single point in our DFT code, with a search for lower electronic states, 13 runs (156 to 161 atoms): 99 to 417 s each on 16 vCPUs (AMD EPYC, AMD EPYC 9755, Intel Xeon).", "r²SCAN+rVV10 relaxation of a molecule in our DFT code, with the learned potential PET-MAD choosing the steps, 3 runs (2 to 3 atoms): 11 to 30 s each on 8 vCPUs (AMD EPYC, Intel Xeon).", "r²SCAN+rVV10 single point of a molecule in our DFT code, with a search for lower electronic states, 3 runs (2 to 3 atoms): 12 to 31 s each on 8 vCPUs (AMD EPYC, Intel Xeon).", "r²SCAN+rVV10 search for saddles and their ends in our DFT code, with the learned potential PET-MAD choosing the steps (161 atoms): 2,709 s on 16 vCPUs (AMD EPYC 9R45).", "search for the lowest product with the learned potential PET-MAD and D3(BJ), 2 runs (158 to 161 atoms): 598 to 650 s each on 16 vCPUs (AMD EPYC).", "first guesses at the step's saddles with the learned potential PET-MAD and D3(BJ) (158 atoms): 288 s on 16 vCPUs (Intel Xeon).", "relaxations with a learned potential, and not DFT (158 atoms): 50 s on one shared H100.", "checks of the proposed structures with the learned potential PET-MAD and D3(BJ) (158 atoms): 22 s on 8 vCPUs (AMD EPYC).", "rev-vdW-DF2 single point in our DFT code, with a search for lower electronic states, 2 runs (156 to 158 atoms): 60 to 134 s each on 16 vCPUs (AMD EPYC, Intel Xeon).", "RPBE single point in our DFT code, with a search for lower electronic states, 2 runs (156 to 158 atoms): 49 to 57 s each on 16 vCPUs (AMD EPYC, Intel Xeon).", "HSE06-D3(BJ) single point in our DFT code, with a search for lower electronic states, 2 runs (156 to 158 atoms): 466 to 1,074 s each on 16 vCPUs (Intel Xeon, Intel Xeon Platinum 8259CL).", "ωB97M-V single point in our DFT code, with a search for lower electronic states, 2 runs (156 to 158 atoms): 1,659 to 2,481 s each on 16 vCPUs (AMD EPYC, Intel Xeon).", "rev-vdW-DF2 single point of a molecule in our DFT code, with a search for lower electronic states, 3 runs (2 to 3 atoms): 9 to 13 s each on 8 vCPUs (AMD EPYC).", "RPBE single point of a molecule in our DFT code, with a search for lower electronic states, 3 runs (2 to 3 atoms): 6 to 21 s each on 8 vCPUs (AMD EPYC, Intel Xeon).", "HSE06-D3(BJ) single point of a molecule in our DFT code, with a search for lower electronic states, 3 runs (2 to 3 atoms): 11 to 12 s each on 8 vCPUs (AMD EPYC).", "ωB97M-V single point of a molecule in our DFT code, with a search for lower electronic states, 3 runs (2 to 3 atoms): 30 to 32 s each on 8 vCPUs (AMD EPYC).", "rev-vdW-DF2 single points on 4 structures in our DFT code, with a search for lower electronic states (161 atoms): 400 s on 16 vCPUs (Intel Xeon).", "RPBE single points on 4 structures in our DFT code, with a search for lower electronic states (161 atoms): 218 s on 16 vCPUs (AMD EPYC).", "HSE06-D3(BJ) single points on 4 structures in our DFT code, with a search for lower electronic states (161 atoms): 2,043 s on 16 vCPUs (AMD EPYC).", "ωB97M-V single points on 4 structures in our DFT code, with a search for lower electronic states (161 atoms): 10,122 s on 16 vCPUs (Intel Xeon).", "r²SCAN+rVV10 force constants by finite differences in our DFT code, 5 runs (156 to 161 atoms): 792 to 2,529 s each on 16 vCPUs (AMD EPYC, Intel Xeon).", "r²SCAN+rVV10 force constants by finite differences in our DFT code, 3 runs (2 to 3 atoms): 25 to 122 s each on 8 vCPUs (AMD EPYC, Intel Xeon)."]}